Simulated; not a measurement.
{"formula": "NbVPd4", "space_group": "C2/m", "property": "relaxed structure and formation energy", "method": {"name": "r²SCAN", "program": "dft", "known_error": "On magnetic metals in our tests, it missed measured formation enthalpies by 0.08 eV per atom and volumes by 2% on average. Its competing phases and elements may have used any of our builds. Put on one zero, their energies agreed within 0.13 meV per atom in nine of ten, but about one magnetic run in fifty ended in another state."}, "notes": ["A learned potential took the relaxation's first steps, and DFT finished it. No distortion of lower symmetry was looked for, except any that an order of spins or orbitals brings, so the crystal may be unstable against one.", "The hull is built from a list of measured and predicted phases of these elements, in the same method. Most of those were relaxed by a learned potential and then loosely by DFT, which in a few left the potential's cell as it was.", "In our tests the cohesive energies of 22 transition metals missed by 0.4 eV per atom on average, and a compound carries its elements' errors in proportion.", "The states at the Fermi level are averaged over about 0.1 eV.", "A label such as Pd1 counts that element's sites, in the structure's order.", "The formation energy is relative to bcc Nb, bcc V and fcc Pd (ferromagnetic in r²SCAN, unlike the real metal; the moments lower that metal by about 10 meV per Pd atom).", "Our list of phases has no other structure of this formula, so none was compared.", "r²SCAN can give a metal moments that are too large, or that the real one lacks, and can choose the wrong order."], "values": {"formation_energy_eV_per_atom": -0.367, "energy_above_hull_meV_per_atom": 14, "cohesive_energy_eV_per_atom": 4.95, "band_gap_eV": 0.0, "states_at_fermi_level_per_eV_per_atom": 0.51, "unenhanced_sommerfeld_coefficient_mJ_per_K2_per_mol_of_atoms": 1.19, "density_g_per_cm3": 10.46, "volume_Å3_per_atom": 15.08, "magnetic_order": "antiferromagnetic", "kind_of_order_is_decided_in_this_method": true, "net_moment_μB_per_formula_unit": 0.0, "dimensions_of_bonding": 3, "is_polar": false, "nearest_neighbours_Å": {"Nb–Pd": 2.73, "V–Pd": 2.73}, "neighbours": {"Nb": "10 Pd (8 at 2.73 and 2 at 2.83 Å) and 2 V at 2.87 Å [cuboctahedron]", "V": "10 Pd (4 at 2.73, 4 at 2.74 and 2 at 2.82 Å) and 2 Nb at 2.87 Å [cuboctahedron]", "Pd1": "2 V at 2.73 Å, 7 Pd at 2.73 to 2.87 Å and 3 Nb (2 at 2.73 and 1 at 2.83 Å) [cuboctahedron]", "Pd2": "2 Nb at 2.73 Å, 3 V (2 at 2.74 and 1 at 2.82 Å) and 7 Pd (1 at 2.75, 4 at 2.77 and 2 at 2.87 Å) [cuboctahedron]"}, "lowest_mixture_of_other_formulas": [{"formula": "NbPd3", "space_group": "Pmmn", "share_of_atoms": 0.667, "formation_energy_eV_per_atom": -0.442, "structure_is_from": "the Materials Project"}, {"formula": "V3Pd2", "space_group": "I4/mmm", "share_of_atoms": 0.208, "formation_energy_eV_per_atom": -0.228, "structure_is_from": "OQMD"}, {"formula": "VPd2", "space_group": "Immm", "share_of_atoms": 0.125, "formation_energy_eV_per_atom": -0.314, "structure_is_from": "the Materials Project"}], "energy_above_that_mixture_meV_per_atom": 14}, "structure": {"cell": {"a": 4.731, "b": 8.39, "c": 4.724, "beta": 105.27}, "sites": [["Nb", "2a", 0, 0, 0], ["V", "2d", 0, 0.5, 0.5], ["Pd", "4g", 0, 0.3373, 0], ["Pd", "4h", 0, 0.1639, 0.5]], "relaxed_in": "r²SCAN", "before_relaxation": {"source": "a calculated one from the Alexandria database", "space_group": "C2/m", "cell": {"a": 4.807, "b": 8.386, "c": 4.8, "beta": 108.88}, "sites": [["Nb", "2a", 0, 0, 0], ["V", "2d", 0, 0.5, 0.5], ["Pd", "4g", 0, 0.3367, 0], ["Pd", "4h", 0, 0.166, 0.5]]}}, "run_times": {"relaxation_and_ground_state": ["The learned potential PET-OMat, first guess at the structure, which DFT may not use (6 atoms): 9 s on 4 vCPUs (AMD EPYC).", "r²SCAN single point, 5 runs (6 atoms): from 13 s (96 k-points, spin-polarised) to 34 s (540 k-points, spin-polarised, light settings) on 4 vCPUs, summing to 2.1 min.", "r²SCAN single point, 12 runs (spin-polarised): from 6 s (6 atoms, 648 k-points, light settings) to 31 s (24 atoms, 160 k-points, light settings) on 16 vCPUs (AMD EPYC), summing to 3.3 min.", "r²SCAN relaxation, 2 runs (spin-polarised): 24 s (6 atoms, 8×8×8 k-mesh, 8 steps) and 43 s (12 atoms, 486 k-points, 5 steps) on 16 vCPUs (AMD EPYC).", "r²SCAN single point with band energies (12 atoms, 486 k-points, bands at 374 k-points, spin-polarised): 54 s on 16 vCPUs (AMD EPYC).", "Together these used 94 vCPU-minutes."]}}